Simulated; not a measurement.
{"formula": "Ca4Ta2O9", "space_group": "P-3c1", "property": "Seebeck coefficient against doping and temperature", "of": {"carriers": "electrons"}, "method": {"name": "Boltzmann equation at a constant relaxation time, on r²SCAN's bands with spin–orbit coupling", "program": "The DFT code and BoltzTraP2 26.3.1", "known_error": "In our only tests with gaps over 1 eV in r²SCAN, on three oxides and TiCoSb, whose gaps reach 2.2 eV, it fell short of all 14 measured coefficients, typically by a third. Our checks add no k-points between the lines that a note describes, so a value can occasionally be off by several times what they show, above all where many bands cross near an edge, as in a supercell."}, "notes": ["Each mass is that of one parabolic band with as many electrons and the same conductivity or Seebeck coefficient.", "The values without an axis are for grains of all orientations side by side.", "While one sign of carrier conducts, the coefficient depends on how the relaxation time changes with energy, and not on its length. The second set of values has scattering in proportion to the density of states, which in doped crystals missed measurements by more, nearly always falling short, and sometimes had the wrong sign.", "Doping only moves the Fermi level in the static crystal's bands, which is crude at 10²¹ per cm³. Phonon drag and polarons are left out, and whether the crystal can be so doped or so heated isn't calculated.", "The remaining notes are on the crystal's structure and ground state.", "In a wide-gap oxide of Ti, V, Nb, Ta, Mo or W, the gap in r²SCAN is typically 0 to 15% below the measured edge of absorption, by our tests."], "caution": "Some of these results are doubtful; see the notes after them.", "structure": {"cell": {"a": 5.624, "c": 14.736}, "sites": [["Ca", "4d", "1/3", "2/3", 0.0245], ["Ca", "4d", "1/3", "2/3", 0.3051], ["Ta", "4c", 0, 0, 0.1464], ["O", "6f", 0.2617, 0, 0.25], ["O", "12g", 0.0403, 0.3233, 0.911]], "relaxed_in": "r²SCAN", "starting_structure": "a calculated one from the Materials Project"}, "values": {"net_doping_per_cm3": [1e+18, 1e+19, 1e+20, 1e+21], "seebeck_coefficient_microvolt_per_K": {"300 K": [-774, -576, -379, -187], "600 K": [-834, -636, -437, -239], "900 K": [-857, -658, -460, -260]}, "seebeck_coefficient_with_scattering_by_density_of_states_microvolt_per_K": {"300 K": [-664, -466, -271, -106], "600 K": [-787, -589, -392, -204], "900 K": [-839, -641, -443, -249]}, "seebeck_coefficient_by_axis_microvolt_per_K": {"a": {"300 K": [-783, -585, -388, -200], "600 K": [-843, -644, -446, -248], "900 K": [-861, -662, -464, -264]}, "c": {"300 K": [-767, -569, -371, -176], "600 K": [-825, -627, -428, -230], "900 K": [-852, -654, -456, -256]}}, "conductivity_over_relaxation_time_1e18_per_ohm_m_s": {"300 K": [0.0028, 0.028, 0.28, 2.4], "600 K": [0.0018, 0.018, 0.18, 1.7], "900 K": [0.0015, 0.015, 0.14, 1.4]}, "conductivity_over_relaxation_time_by_axis_1e18_per_ohm_m_s": {"a": {"300 K": [0.0019, 0.019, 0.19, 1.7], "600 K": [0.0014, 0.014, 0.14, 1.3], "900 K": [0.0011, 0.011, 0.11, 1.1]}, "c": {"300 K": [0.0047, 0.047, 0.46, 4.0], "600 K": [0.0028, 0.028, 0.28, 2.6], "900 K": [0.0021, 0.021, 0.21, 2.0]}}, "fermi_level_above_the_conduction_band_bottom_eV": {"300 K": [-0.17, -0.11, -0.05, 0.02], "600 K": [-0.4, -0.28, -0.16, -0.04], "900 K": [-0.65, -0.47, -0.29, -0.1]}, "conductivity_mass_in_electron_masses": {"300 K": [9.9, 9.9, 10, 12], "600 K": [15, 15, 15, 16], "900 K": [19, 19, 19, 20]}, "seebeck_mass_in_electron_masses": {"300 K": [8.8, 8.8, 8.8, 8.6], "600 K": [7.0, 7.0, 7.0, 6.7], "900 K": [5.5, 5.5, 5.5, 5.3]}, "highest_power_factor_over_relaxation_time_1e10_W_per_m_K2_s": {"300 K": 8.5, "600 K": 9.9, "900 K": 9.4}, "doping_at_that_power_factor_per_cm3": {"300 K": 1e+21, "600 K": 1e+21, "900 K": 1e+21}, "seebeck_coefficient_at_that_power_factor_microvolt_per_K": {"300 K": -187, "600 K": -239, "900 K": -260}, "gap_of_these_bands_eV": 5.03}, "ground_state": {"method": "r²SCAN", "program": "dft", "energy_above_hull_meV_per_atom": 16, "magnetic_order": "none"}, "notes_on_the_results": {"notes": ["The electrons are so heavy that they may hop rather than move in bands, which the calculation assumes.", "The bands have a gap of 5.03 eV, against a gap of 5.09 eV without spin–orbit coupling.", "The sums count the calculated bands' states within 1.2 eV of the band edges, with BoltzTraP2's limit on the Fermi function's argument (fd._FD_XMAX) set to 60. For the second set, our script finds the mean squared velocity at each energy in bins of 0.005 meV, on up to eight randomly shifted k-meshes.", "BoltzTraP2 interpolated the bands from 337 k-points that symmetry leaves distinct, and misses further points near the edges by about 1 meV. The crystal's lattice planes lie up to 14.7 Å apart, so each k-point near a band edge was put on a line of 16 across the zone, at right angles to those planes. As a check, the sums were repeated with lines of half as many, and with a Fourier series that is smoother from one line to the next, each time with other random shifts. That changes the given tables of Seebeck coefficients and conductivities by 2% or less, with a coefficient's size taken as at least 86 μV/K and at most 500.", "The highest power factor is sought among the dopings of 10¹⁷ to 10²¹ per cm³ that give the coefficient the carriers' own sign, and leave the Fermi level within 0.5 eV of the gap. At 300, 600 and 900 K it is still rising at one of those limits.", "The remaining notes are on the crystal's structure and ground state.", "The crystal lies 16 meV per atom above another structure of this formula, one from the Materials Project in space group P2_1/c."]}, "run_times": {"this_property": ["r²SCAN+SOC single point with band energies, 2 runs (30 atoms, 36 k-points): 19 s (bands at 19 k-points) and 52 s (bands at 41 k-points) on 16 vCPUs (AMD EPYC).", "r²SCAN+SOC single point with band energies, 2 runs (30 atoms, 36 k-points): 2.5 min (bands at 158 k-points) and 3.1 min (bands at 157 k-points) on 16 vCPUs (Intel Xeon).", "BoltzTraP2, band interpolation and Boltzmann transport, 3 runs (30 atoms, 32 bands): from 27 s (173 irreducible k-points) to 38 s (337 irreducible k-points) on 4 vCPUs (AMD EPYC), summing to 98 s.", "Together these used 1.9 vCPU-hours."]}}